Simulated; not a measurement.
{"material": "amorphous Al₄₈Hf₄₂Si₅Zr₅ oxynitride with 33% N", "nominal_atomic_percent": {"Al": 19.12, "Hf": 16.73, "N": 19.86, "O": 40.31, "Si": 1.99, "Zr": 1.99}, "how_its_cells_were_made": "The learned potential PET-MAD-S 1.6 cooled 6 melts of about 99 atoms (starting temperature 4000 to 4500 K) at 89 to 98 K/ps, with its pressure corrected to DFT's, to 45% of their starting temperature, and then to 300 K in a few ps. VASP, in r²SCAN+rVV10 without spin, then relaxed each glass's atoms and volume at 0 K. Springs kept the hot anions from pairing. So fast a quench leaves more disorder than a real glass has, and the composition may really crystallise or unmix.", "cell": "Number 1 of 6. One cell's values scatter about the glass's.", "atoms_in_the_cell": {"Al": 19, "Hf": 16, "N": 19, "O": 40, "Si": 2, "Zr": 2}, "structure": {"method": "A learned potential's quench, last relaxed in r²SCAN+rVV10 by our DFT code.", "cubic_cell_side_angstrom": 10.651, "positions_angstrom": {"Al": [[0.54, 5.63, 10.33], [4.49, 2.05, 5.12], [7.22, 1.65, 0.64], [1.39, 2.44, 5.6], [8.24, 1.4, 3.44], [4.41, 8.93, 0.67], [1.11, 10.06, 5.31], [9.25, 3.33, 4.98], [6.82, 6.37, 0.91], [3.59, 9.51, 4.2], [5.59, 7.67, 5.76], [3.53, 9.65, 7.52], [3.74, 2.12, 7.8], [5.64, 0.39, 2.85], [9.99, 3.21, 1.62], [2.82, 4.13, 3.58], [8.5, 8.53, 9.67], [5.39, 7.68, 8.7], [4.12, 5.53, 7.29]], "Hf": [[5.37, 3.81, 2.25], [8.81, 3.89, 9.5], [6.19, 10.5, 9.06], [8.45, 9.54, 1.85], [1.43, 8.6, 2.03], [0.75, 8.53, 9.46], [2.12, 1.18, 2.37], [3.6, 6.17, 0.36], [2.75, 3.09, 0.12], [9.64, 0.2, 7.17], [9.28, 7.71, 6.42], [2.3, 6.68, 5.18], [7.45, 5.21, 6.86], [9.62, 6.69, 1.85], [10.41, 0.9, 0.11], [0.41, 5.28, 7.33]], "N": [[4.62, 4.19, 0.29], [8.89, 2.39, 0.27], [9.7, 8.85, 8.17], [7.78, 4.37, 5.07], [2.76, 7.89, 3.5], [6.96, 8.62, 8.82], [4.36, 6.27, 5.45], [7.35, 7.03, 5.45], [9.11, 5.97, 7.56], [0.56, 7.21, 0.72], [6.59, 2.0, 2.37], [3.69, 5.27, 2.42], [8.55, 1.64, 5.45], [8.19, 7.63, 0.78], [6.63, 5.58, 2.75], [7.31, 5.03, 10.3], [7.66, 3.29, 7.84], [5.24, 7.32, 1.09], [0.96, 2.39, 1.14]], "O": [[9.69, 9.62, 10.63], [3.98, 6.52, 9.05], [0.1, 3.61, 5.99], [10.36, 1.02, 8.79], [3.05, 2.25, 6.18], [0.45, 6.97, 6.05], [4.49, 0.49, 7.82], [4.42, 10.12, 1.94], [5.86, 5.99, 7.81], [1.85, 2.56, 3.88], [9.21, 6.15, 3.72], [7.6, 0.58, 7.63], [3.67, 2.2, 1.72], [2.05, 4.92, 0.05], [9.4, 2.94, 3.25], [1.38, 10.4, 1.0], [2.08, 9.42, 8.44], [7.16, 10.52, 0.36], [2.82, 8.17, 0.55], [1.63, 5.16, 4.26], [10.07, 8.56, 2.67], [4.44, 3.79, 7.83], [5.18, 8.67, 4.35], [0.09, 4.29, 9.11], [5.86, 2.06, 6.14], [9.98, 4.85, 0.9], [2.38, 5.42, 6.97], [4.37, 0.58, 4.16], [10.14, 9.45, 5.62], [0.72, 0.91, 6.11], [1.75, 10.28, 3.67], [4.63, 9.29, 9.63], [6.12, 1.94, 9.89], [0.86, 6.67, 8.87], [2.68, 2.11, 9.15], [4.41, 3.41, 4.04], [4.81, 8.45, 7.17], [7.26, 10.34, 3.29], [9.4, 0.62, 2.16], [2.73, 9.49, 5.86]], "Si": [[7.69, 5.79, 4.16], [7.37, 1.98, 6.68]], "Zr": [[5.82, 3.93, 9.36], [4.74, 6.83, 3.22]]}}, "density": {"method": "The volume that VASP's r²SCAN+rVV10 gave after the learned potential's quench.", "known_error": "It was 4% from the measured density (root mean square) in 45 oxide glasses and dense films.", "g_per_cm3": 6.2}, "thermal_conductivity": {"method": "Calculated by the harmonic theory of Allen and Feldman, in r²SCAN+rVV10 without spin, by our plane-wave PAW DFT code. That relaxed the cell's atoms again at its volume, to 0.003 eV/Å, and found its force constants by perturbation theory, at 500 eV and Γ. They were interpolated to 4×4×4 wavevectors, with the long-ranged forces of the Born charges. A mode's diffusivity sums its couplings to the others by the heat flux, and we gave that sum's delta function a Gaussian's standard deviation of 1.4 meV, which is four spacings of the lower half of the modes. The modes have Bose–Einstein statistics, and the structure is frozen at every temperature. Anharmonicity, the long free paths of sound waves, any electrons' heat and a film's interfaces are left out.", "known_error": "It usually reads low, and it failed its check on films. For about 55 bulk oxide glasses at room temperature, it gave a median 0.8 of the measured value, and 0.65 to 1.1 for eight in ten. About a quarter of those were measured as diffusivities, which we multiplied by our own heat capacities. For 19 oxide and nitride films the median was 0.8 too, but that range was 0.5 to 1.6, and it predicted the changes between one laboratory's films no better than assuming none. In–Zn and In–Ga–Zn oxides read 0.45 to 0.75, and no oxide of Hf or Zr could be checked. Other temperatures are nearly unchecked, and the cold values can be much lower still, as Si₃N₄'s was at 100 K.", "at_300_k_w_per_m_k": 0.792, "along_x_y_and_z_at_300_k_w_per_m_k": [0.751, 0.813, 0.811], "by_temperature_w_per_m_k": {"100 K": 0.343, "150 K": 0.497, "200 K": 0.622, "250 K": 0.719, "300 K": 0.792, "400 K": 0.887, "500 K": 0.943, "600 K": 0.978}}, "dielectric_response": {"method": "Perturbation theory in r²SCAN+rVV10 by our DFT code, on a shifted 2×2×2 mesh, with the ions' part from the harmonic modes at Γ. One soft mode can dominate that part in a cell.", "known_error": "These weren't themselves checked against measurements. In 356 oxide cells both constants were a median 2% above those of a method in VASP, whose static constant erred by about 25% against measured oxides. That one was 1.6 to 1.8 times too high for five of nine films with much La or Zr, and only 0.4 to 0.6 of the four highest measured constants, those of Nb₂O₅, SrTa₂O₆, LaLuO₃ and a bismuth borate.", "electronic_dielectric_constant": 4.23, "static_dielectric_constant": 16.4, "mean_born_charges_e": {"Al": 2.9, "Hf": 4.48, "N": -2.77, "O": -2.25, "Si": 3.29, "Zr": 4.54}}, "run_times": ["r²SCAN+rVV10 relaxation, perturbation theory with a field and Allen–Feldman sums in our DFT code (98 atoms): 591 s on 16 vCPUs (AMD EPYC)."]}